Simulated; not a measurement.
{"formula": "Tb5Tl3", "space_group": "I4/mcm", "property": "surface energy and work function", "of": {"face": "(1 1 0)", "terminations": ["Tb2Tl2, with 2 Tb at 1.71 Å beneath it as cut", "2 Tb, with Tl at 1.02 Å beneath it as cut"]}, "method": {"name": "r²SCAN on a slab", "program": "our DFT code", "known_error": "In our r²SCAN tests on four faces of Fe and Ni, work functions were 0.25 to 1.0 eV too low, and Fe's mean surface energy matched measurement; other magnets' are untested."}, "notes": ["The slab was started in the crystal's magnetic order, and no other was tried at the face.", "The surface stress is rough: in our test on one face of a metal, it went from 0.8 to 1.9 N/m with the mesh and the thickness.", "The cut breaks 18.7 Tb–Tb (3.42 to 3.90 Å) and 18.7 Tb–Tl (3.15 to 3.58 Å) bonds per nm², for the two new faces together.", "The slab's two sides differ, so its energy and stress are their means, and any pair of numbers is in the order of the terminations.", "The slab is bare and stoichiometric. A learned potential (PET-OMat) chose its cut and starting positions, from which r²SCAN relaxed it, with its middle held. A reconstruction may have been missed, and no other thickness was tried.", "The values leave out spin–orbit coupling.", "The remaining notes are on the crystal's structure and ground state.", "Tb is calculated as trivalent, with its 4f electrons held in the core, so their moment and levels are left out. Its PAW file is pslibrary's, regenerated with an added f projector that was set by agreement with VASP.", "The ground state's values with spin–orbit coupling are our DFT code's without it, plus the changes that VASP finds in r²SCAN, since our DFT code can't add it with our PAW files that hold 4f electrons in the core."], "caution": "The crystal's structure or ground state is in some doubt; see the notes after the results.", "structure": {"cell": {"a": 12.106, "c": 6.231}, "sites": [["Tb", "4b", 0, 0.5, 0.25], ["Tb", "16k", 0.0836, 0.2167, 0], ["Tl", "4a", 0, 0, 0.25], ["Tl", "8h", 0.1597, 0.6597, 0]], "relaxed_in": "r²SCAN", "starting_structure": "a calculated one from the Materials Project", "slab": {"atoms": 32, "thickness_A": 17.1, "surface_cell": {"a": 6.23, "b": 9.11, "gamma": 70.0}}}, "values": {"mean_surface_energy_J_per_m2": 1.2, "work_function_eV": [3.85, 3.19], "mean_tensile_surface_stress_averaged_over_directions_N_per_m": 0.6, "outer_atoms_move_out_from_slab_middle_A": [{"Tb": -0.04, "Tl": -0.16}, {"Tb": -0.14}]}, "ground_state": {"method": "r²SCAN", "program": "our DFT code", "energy_above_hull_meV_per_atom": 5, "magnetic_order_without_4f_moments": "ferromagnetic"}, "notes_on_the_results": {"notes": ["Another cut of this face gives 1.25 J/m², as the mean of its two sides.", "The remaining notes are on the crystal's structure and ground state.", "DFT often gives a metal weak moments, outside its 4f shells, that the real one lacks, so this one's may not be real. In the real crystal, ordered 4f spins can induce such weak moments, and set their order.", "Its lanthanide's own metal may have a lower magnetic order or stacking than we have counted, which could raise the energy above the hull slightly."]}, "run_times": {"this_property": ["The learned potential PET-OMat, first guess at the structure, which DFT may not use (16 atoms): 13 s on 4 vCPUs (AMD EPYC).", "The learned potential PET-OMat, screening and relaxations of candidate slabs, 3 runs (at most 96 atoms): from 82 s (1 face) to 4.6 min (12 faces) on 16 vCPUs, summing to 7.4 min.", "Our DFT code, r²SCAN relaxation in a fixed cell, 4 runs (spin-polarised, cell with vacuum): from 2.1 min (32 atoms, 18 k-points, 4 steps) to 9.3 min (64 atoms, 18 k-points, 5 steps) on 16 vCPUs (AMD EPYC), summing to 21 min.", "Our DFT code, r²SCAN single point, 7 runs (spin-polarised): from 2.5 min (32 atoms, 45 k-points, cell with vacuum) to 17 min (64 atoms, 36 k-points, cell with vacuum) on 16 vCPUs, summing to 55 min.", "Our DFT code, r²SCAN single point (16 atoms, 432 k-points, spin-polarised): 6.7 min on 4 vCPUs (Intel Xeon 6975P-C).", "Together these used 23 vCPU-hours.", "These runs were for 4 cuts of its faces together."]}}